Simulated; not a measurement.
{"film": "amorphous In–Ga–Zn oxide (In:Ga:Zn = 1:1:4)", "defect": "an oxygen vacancy", "method": "Plane-wave PAW DFT in VASP 6.6.1, with the potentials In_d, Ga_d_GW, Zn, O and H, at 450 eV, in a periodic amorphous cell of about 72 metal atoms, made self-consistent at the one k-point (¼, ¼, ¼). Each run begins with a rough one in PBEsol, which in a charged cell gives a BRMIX warning, as it starts from neutral atoms. Every run is a single point at a structure that r²SCAN relaxed in our DFT code, in a cell that a learned potential had quenched. A defect's structure is a minimum from a search about one site. It needn't be the lowest there, nor its charge the stable one. The cell has one defect for about 100 O, and a uniform background cancels any charge. Its O are matched to the perfect film's by the least movement, which also names any vacant site, and a distance from the defect is from the nearest of that site and its H. r²SCAN and LAK are meta-GGAs, and HSE06 is a screened hybrid. A shift is a core electron's binding energy, as XPS sees it, less its element's mean in the perfect cell. An initial-state shift has no hole, and is that of the depth of r²SCAN's 1s level, for the metals too. A shift with the hole comes from the cost in total energy of taking an electron from one atom's O 1s, In 3d, Ga 2p or Zn 2p shell and out of the cell, while the valence electrons relax, without spin, and the atoms and the other core electrons are held. That cost less the 1s level's depth is set against its mean over eight O, or two atoms of that metal, drawn at random from the perfect cell, and the difference is added to the initial-state shift. A defect's cell is aligned with the perfect one on the levels of the half of the atoms that lie furthest from the defect. The atoms described are any hydroxyl's O, the nearest metal to any H on metal and, where electrons are trapped, the nearby metal or pair of metals whose spheres gain most s electrons in r²SCAN. Beside an H, those must also match the metals that hold the electrons in our DFT code. If that leaves no O or no metal, the most changed one is added, which is that within 4 Å whose 1s level the defect moves most, up or down. In, Ga and Zn count as bonded to O within 2.65, 2.35 and 2.5 Å, and to H within 2.45, 2.2 and 2.25, and H to O within 1.3.", "film's_making": "The film is modelled by 6 cubic, periodic and stoichiometric cells of 156 atoms, with no surface and no hydrogen of their own. A learned potential cooled each from a melt, at 10 K/ps from 1,900 to 700 K, at no pressure. 2 more of this film's cells were dropped for beginning to crystallise. r²SCAN relaxed the cells to zero pressure, though a cube keeps a shear stress of about 1 GPa, and aged them: it put a vacancy (neutral, and +2) or a proton at each O, or a hydride beside each metal atom, relaxed, undid that and relaxed again, and kept any form that was over 0.04 eV lower with no O–O or metal–metal bond. A wider search can still find lower ones. A sputtered or ALD film isn't made so, and its structure may differ.", "known_errors": "An initial-state shift can have the wrong sign beside a defect: in our first 450 or so defects, r²SCAN's hole added 0.4 to 1.0 eV at a hydroxyl, and took 0.3 to 1.0 eV from a metal with trapped electrons, 0.2 ± 0.1 from a hydride's metal and 0.1 ± 0.2 from an O beside a vacancy. Beside a charged defect that was alone, with no free carriers, the shifts would be roughly 0.2 eV higher for each positive charge and lower for each negative one, which can be 100% of them, and that isn't added. The few drawn atoms leave the zero of the shifts with a hole unsure by about 0.04 eV, or 8% of a shift of 0.5 eV. In five defects' cells, a cutoff of 600 eV or four k-points moved r²SCAN's shifts by at most 0.01 eV, or 2% of their mean size. Between gases, such shifts were within about 5% of those of PySCF with all electrons, though each metal had only two or three gases. No larger cell was tried, and no second code has repeated a film.", "lab_check": "Against hydroxyls' measured O 1s shifts in eight crystalline hydroxides and oxyhydroxides, r²SCAN's were 14% (0.16 eV) off on average, mostly too small, which passes our bar of 25%. LAK's and HSE06's were 12% off. In amorphous InGaZnO₄, ZnGa₂O₄ and ZnAl₂O₄, seven separations of O 1s from a metal's line, less the same in that metal's own oxide, were 92% (0.23 eV) off in r²SCAN, which misses that bar, though the sources themselves scatter by 0.1 to 0.3 eV. The shifts of metal–metal bonds in GaSe and InSe had the right sign and were 33% too small, but are too few for a test. No shift at a vacancy or a hydride was checked.", "series": "XPS shifts: oxygen vacancies in amorphous In–Ga–Zn oxide (In:Ga:Zn = 1:1:4)", "cell": {"name": "cell 1, site 103", "atoms_with_no_defect": "In12 Ga12 Zn48 O84", "side_Å": 12.49, "film's_density_g/cm³": 5.7}, "charge": "0", "metals_about_the_vacant_site_in_the_perfect_film": "Zn4", "atoms_within_4_Å_of_the_defect_or_described_below,_by_their_numbers_in_this_cell,_xyz_in_Å": "the vacant site: 0.00 0.00 0.00; Zn 56: 0.04 -0.25 -1.69; Zn 62: -1.62 0.81 0.23; Zn 69: 0.68 1.87 -0.24; Zn 38: -0.05 -2.08 0.42; Zn 36: 2.49 0.25 1.22; O 119: 1.95 -1.74 1.15; O 95: -1.15 2.75 -0.32; O 148: 1.72 2.08 1.41; O 106: -1.32 -1.52 -2.38; O 118: -0.15 1.40 -2.78; O 122: -2.43 0.49 1.97; O 81: -3.02 0.46 -1.08; O 152: 1.64 -1.12 -2.57; O 138: -2.16 -2.45 -0.13; In 11: -1.26 -0.75 3.10; O 91: -0.64 -2.59 2.27; Ga 12: -2.92 -1.31 -1.44; O 98: 2.18 2.45 -1.30; O 86: 0.59 -3.52 -0.81; O 128: 0.31 0.49 3.63; Zn 68: 3.31 -0.40 -1.94; Zn 29: 0.69 2.28 3.08; O 151: 3.96 0.41 -0.20", "about_this_form": ["In r²SCAN this form's highest filled level lies 0.3 to 0.7 eV under the conduction edge. "], "atoms": [{"line": "O 1s of atom 119", "is": "the most changed O within 4 Å", "neighbours_(and_how_many_O_each_metal_has)": "Zn at 1.89 Å (3 O), Zn at 2.05 Å (5 O), Zn at 2.06 Å (4 O), Zn at 2.15 Å (4 O)", "from_the_defect_Å": 2.86, "in_the_perfect_film": "Zn at 1.87 Å (3 O), Zn at 2.02 Å (5 O), Zn at 2.06 Å (4 O), Zn at 2.14 Å (5 O)", "moved_from_there_Å": 0.12, "initial-state_shift_in_r²SCAN_eV": 0.43, "of_which_the_change_from_the_perfect_film_eV": 0.19, "shift_with_the_hole_eV": {"r²SCAN": 0.14, "LAK": 0.14, "HSE06": 0.13}}, {"line": "Zn 2p of atom 56", "is": "a metal with a share of the trapped electrons", "neighbours": "O at 1.99, 1.99 and 2.01 Å; nearest metal Zn at 2.64 Å", "from_the_defect_Å": 1.71, "in_the_perfect_film": "O at 1.95, 1.96, 1.97 and 1.99 Å; nearest metal Zn at 2.93 Å", "moved_from_there_Å": 0.28, "s_electrons_gained_in_r²SCAN": 0.05, "initial-state_shift_in_r²SCAN_eV": 0.81, "of_which_the_change_from_the_perfect_film_eV": 1.01, "shift_with_the_hole_eV": {"r²SCAN": -0.06, "LAK": -0.12, "HSE06": -0.11}}], "other_atoms_within_4_Å": {"columns": "the atom (and its neighbours), its distance from the defect in Å, its initial-state shift in r²SCAN, and the change in that from the perfect film, in eV", "rows": ["Zn 62 (3 O, was 4 O) 1.82 0.75 0.73", "Zn 69 (3 O, was 4 O) 2.00 0.70 0.67", "Zn 38 (4 O, was 5 O) 2.12 0.62 0.60", "Zn 36 (4 O) 2.79 0.43 0.12", "O 95 (In2Zn2) 3.00 0.39 -0.06", "O 148 (InZn3) 3.04 -0.07 0.12", "O 106 (GaZn3) 3.12 -0.09 -0.01", "O 118 (InZn3) 3.12 -0.14 -0.05", "O 122 (In2Zn) 3.16 0.29 -0.04", "O 81 (GaZn2) 3.23 -0.28 -0.08", "O 152 (Zn4) 3.24 0.03 -0.06", "O 138 (GaZn3) 3.27 0.00 0.12", "In 11 (4 O) 3.43 -0.02 0.01", "O 91 (InZn3) 3.50 0.16 0.05", "Ga 12 (4 O) 3.51 -0.13 0.03", "O 98 (GaZn3) 3.53 -0.25 -0.02", "O 86 (InZn3) 3.66 0.17 -0.01", "O 128 (InGaZn) 3.67 -0.16 0.01", "Zn 68 (4 O) 3.86 0.29 0.01", "Zn 29 (4 O) 3.90 -0.34 0.01", "O 151 (GaZn3) 3.99 0.69 0.04"]}, "initial-state_shifts_in_r²SCAN_of_the_cell's_83_O": {"mean_change_from_the_perfect_film_of_the_14_within_4_Å_eV": 0.02, "greatest_eV": {"here": 0.79, "at_the_same_sites_in_the_perfect_film": 0.8}, "number_over_+0.8_eV": {"here": 0, "at_the_same_sites_in_the_perfect_film": 1}}, "mean_seconds_for_one_hole_on_16_vCPUs,_with_the_last_two_starting_from_r²SCAN's_orbitals": {"the start in PBEsol": 176, "r²SCAN": 289, "LAK": 390, "HSE06": 2724}, "run_times": ["r²SCAN ground state, with core levels and field gradients, in VASP, 2 runs (155 to 156 atoms): 558 to 739 s each on 16 vCPUs (AMD EPYC, Intel Xeon).", "single points with a core hole in r²SCAN, then LAK, then HSE06, in VASP, 2 runs (155 atoms): 3,142 to 4,017 s each on 16 vCPUs (AMD EPYC, Intel Xeon).", "LAK ground state, with core levels and field gradients, in VASP (155 atoms): 803 s on 16 vCPUs (AMD EPYC).", "HSE06 ground state, with core levels and field gradients, in VASP (155 atoms): 2,437 s on 16 vCPUs (Intel Xeon)."]}